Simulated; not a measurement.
{"formula": "FrNp3O9", "space_group": "P-1", "property": "electric field gradients and quadrupole couplings", "method": {"name": "r²SCAN+U (U = 1 eV on Np)", "program": "dft", "known_error": "In our tests on 74 crystals, none a known magnet or with a U, 83 quadrupole couplings lay typically 10% from the measured ones, but small ones can be far off, and in four salts with nearly degenerate d orbitals Fe's Mössbauer splittings were mostly 1.6 to 3 times too large."}, "notes": ["The gradients are for atoms at rest. Vzz is the tensor's principal value of largest size. A coupling is the size of eQVzz/h, for the isotope's tabulated quadrupole moment Q (Stone, IAEA, INDC(NDS)-0833, 2021). A site's number counts its element's sites in the structure's order.", "Spin–orbit coupling is left out, which can move the gradients at and beside Np. In our tests it moved some heavy elements' by next to nothing, and Bi's in Bi₂Se₃ by over half.", "We haven't compared a gradient at Fr with measurement, so the known error doesn't cover it.", "The gradients are those of the magnetic state, whose order, uneven filling of the orbitals or slight distortion can give a site a gradient or an asymmetry that the structure's symmetry forbids. Where it makes a site's atoms differ, the largest is given. An NQR line leaves out the hyperfine field of that order, which would split it.", "The remaining notes are on the crystal's structure and ground state.", "Nearly all the compounds of Fr from which the hull is built are copies of like elements' compounds, so a missing competing phase is likelier than usual.", "The ground state's moments on neptunium are the spins alone, without the orbital moments that spin–orbit coupling brings. The real moments on neptunium, and their order, may be quite different, or they may vanish.", "With spin–orbit coupling a gap in r²SCAN+U is usually too narrow, so it needn't be nearer the real one than the gap without.", "r²SCAN+U can choose the wrong magnetic order, or give one to a crystal that really has none.", "With a U, an order of the f orbitals can distort a crystal far more than it really does."], "caution": "Some of these results are doubtful; see the notes after them.", "values": {"sites": {"Fr": {"Vzz_1e21_V_per_m2": 12.4, "asymmetry": 0.17}, "Np1": {"Vzz_1e21_V_per_m2": null}, "Np2": {"Vzz_1e21_V_per_m2": null}, "Np3": {"Vzz_1e21_V_per_m2": null}, "O1": {"Vzz_1e21_V_per_m2": 5.29, "asymmetry": 0.38, "Vzz_axis": "along a (towards a neighbouring Np)", "isotope": "17O", "quadrupole_coupling_size_MHz": 3.27, "highest_NQR_line_MHz": 0.956}, "O2": {"Vzz_1e21_V_per_m2": 5.27, "asymmetry": 0.78, "Vzz_axis": "along a (towards a neighbouring Np)", "isotope": "17O", "quadrupole_coupling_size_MHz": 3.26, "highest_NQR_line_MHz": 0.894}, "O3": {"Vzz_1e21_V_per_m2": 4.13, "asymmetry": 0.86, "Vzz_axis": "towards a neighbouring Np", "isotope": "17O", "quadrupole_coupling_size_MHz": 2.56, "highest_NQR_line_MHz": 0.691}, "O4": {"Vzz_1e21_V_per_m2": 3.79, "asymmetry": 0.6, "Vzz_axis": "at 21° to its shortest bond (to Np)", "isotope": "17O", "quadrupole_coupling_size_MHz": 2.34, "highest_NQR_line_MHz": 0.662}, "O5": {"Vzz_1e21_V_per_m2": 4.28, "asymmetry": 0.51, "Vzz_axis": "towards a neighbouring Np", "isotope": "17O", "quadrupole_coupling_size_MHz": 2.65, "highest_NQR_line_MHz": 0.759}, "O6": {"Vzz_1e21_V_per_m2": 4.51, "asymmetry": 0.22, "Vzz_axis": "towards a neighbouring Np", "isotope": "17O", "quadrupole_coupling_size_MHz": 2.79, "highest_NQR_line_MHz": 0.83}}}, "structure": {"cell": {"a": 4.152, "b": 7.98, "c": 8.032, "alpha": 60.75, "beta": 89.83, "gamma": 89.68}, "sites": [["Fr", "1a", 0, 0, 0], ["Np", "1e", 0.5, 0.5, 0], ["Np", "1f", 0.5, 0, 0.5], ["Np", "1h", 0.5, 0.5, 0.5], ["O", "1b", 0, 0, 0.5], ["O", "1c", 0, 0.5, 0], ["O", "1g", 0, 0.5, 0.5], ["O", "2i", 0.4946, 0.212, 0.5891], ["O", "2i", 0.4987, 0.5943, 0.1774], ["O", "2i", 0.4997, 0.1956, 0.2279]], "relaxed_in": "r²SCAN+U (U = 1 eV on Np)", "starting_structure": "a guess, made by putting other elements into another crystal's structure, with its cell estimated from like compounds, by learned potentials and a fit to DFT's volumes"}, "ground_state": {"method": "r²SCAN+U", "program": "dft", "energy_above_hull_meV_per_atom": 0, "magnetic_order": "antiferromagnetic"}, "notes_on_the_results": {"notes": ["In 10²¹ V/m², Vzz comes out as +33.9 (asymmetry 0.50) at Np1, +17.5 (asymmetry 0.20) at Np2 and +30.1 (asymmetry 0.33) at Np3. That isn't given as a value, since the f shell may be partly filled, and this calculation can't be relied on for which of its orbitals are filled.", "By Löwdin's projections, O1's p orbital along the axis of Vzz holds 1.44 electrons, and the two across it 1.63 each on average; O2's p orbital along the axis of Vzz holds 1.44 electrons, and the two across it 1.63 each on average; O6's p orbital along the axis of Vzz holds 1.45 electrons, and the two across it 1.62 each on average. These counts move charge from anions to cations, so they compare only between sites with like neighbours, and to about 0.03 electron. In our tests an imbalance of under 0.2 electron followed the gradient poorly.", "Where the asymmetry is near 1, Vzz's sign and axis say little.", "The remaining notes are on the crystal's structure and ground state.", "The crystal's structure is within 0.1 Å of space group P2/m.", "The crystal's relaxation began in space group P6/mmm with 13 atoms in the primitive cell, and didn't keep that symmetry.", "The electrons with a U may settle in several states, and this is the lowest that a search found in this cell."]}, "run_times": {"this_property": ["r²SCAN+U single point with electric field gradients (26 atoms, 100 k-points, spin-polarised): 2.2 min on 16 vCPUs (Intel Xeon).", "r²SCAN+U single point (26 atoms, 100 k-points, spin-polarised): 93 s on 16 vCPUs (Intel Xeon).", "Together these used 61 vCPU-minutes."]}}